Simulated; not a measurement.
{"formula": "SrPdAuZn", "space_group": "R3m", "property": "plasma frequency and Fermi velocity", "method": {"name": "r²SCAN", "program": "The DFT code and BoltzTraP2 26.3.1", "known_error": "In our tests on 28 metals, its plasma frequencies missed the measured ones by 13% in the median and were mostly too high, most of all in the magnets Fe and FeSn, at 1.7 and 2.6 times the measured."}, "notes": ["BoltzTraP2 interpolated the bands from 264 irreducible k-points. The sums over the Fermi surface are at 300 K, without spin–orbit coupling. The plasma frequency is Drude's, unscreened. All electrons are taken to have one mean free path λ, which isn't calculated. Correlations that make electrons heavier are left out."], "structure": {"cell": {"a": 4.45, "c": 15.83}, "sites": [["Sr", "3a", 0, 0, 0], ["Pd", "3a", 0, 0, 0.1996], ["Au", "3a", 0, 0, 0.7974], ["Zn", "3a", 0, 0, 0.5087]], "relaxed_in": "r²SCAN", "starting_structure": "a calculated one from the Alexandria database"}, "values": {"plasma_frequency_eV": 4.93, "rms_fermi_velocity_1e5_m_per_s": 8.13, "resistivity_times_mean_free_path_1e-16_ohm_m2": 17.6, "lowest_plasma_frequency_eV": 2.71, "highest_plasma_frequency_eV": 5.72, "resistivity_times_mean_free_path_along_best_axis_1e-16_ohm_m2": 13.5, "resistivity_times_mean_free_path_along_worst_axis_1e-16_ohm_m2": 44.8}, "ground_state": {"method": "r²SCAN", "program": "dft", "energy_above_hull_meV_per_atom": 83, "magnetic_order": "none"}, "notes_on_the_results": {"notes": ["The plasma frequency is 5.72 eV in the ab plane and 2.71 along c, with a root mean square of 4.93. On their own k-mesh, these sums have 0.32 states per eV and atom at the Fermi level.", "The resistivity times λ is 13.5 × 10⁻¹⁶ Ω m² in the ab plane and 44.8 along c, with a harmonic mean of 17.6."]}, "run_times": {"this_property": ["r²SCAN single point with band energies, 3 runs (4 atoms, 675 k-points): from 9 s (bands at 101 k-points) to 44 s (bands at 320 k-points) on 4 vCPUs, summing to 85 s.", "BoltzTraP2, band interpolation and Boltzmann transport, 2 runs (4 atoms, 3 bands): 6 s (101 irreducible k-points) and 7 s (264 irreducible k-points) on 4 vCPUs (AMD EPYC).", "Together these used 6.5 vCPU-minutes."]}}